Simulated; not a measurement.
{"formula": "Sc8CoZn3", "space_group": "P6_3mc", "property": "relaxed structure and formation energy", "method": {"name": "r²SCAN", "program": "dft", "known_error": "On alloys and other crystals with few anions or none in our tests, it missed measured formation enthalpies by 0.05 eV per atom and volumes by 1.5% on average. Its competing phases and elements may have used any of our builds. Put on one zero, their energies agreed within 0.13 meV per atom in nine of ten, but about one magnetic run in fifty ended in another state."}, "notes": ["A learned potential took the relaxation's first steps, and DFT finished it. No distortion of lower symmetry was looked for, except any that an order of spins or orbitals brings, so the crystal may be unstable against one.", "The hull is built from a list of measured and predicted phases of these elements, in the same method. Most of those were relaxed by a learned potential and then loosely by DFT, which in a few left the potential's cell as it was.", "In our tests the cohesive energies of 22 transition metals missed by 0.4 eV per atom on average, and a compound carries its elements' errors in proportion.", "The states at the Fermi level are averaged over about 0.1 eV.", "A label such as Sc1 counts that element's sites, in the structure's order.", "The formation energy is relative to hcp Sc (ferromagnetic in r²SCAN, unlike the real metal; the moments lower that metal by about 40 meV per Sc atom), ferromagnetic fcc Co (lower in r²SCAN than its usual form) and hcp Zn.", "Our list of phases has no other structure of this formula, so none was compared.", "r²SCAN puts the magnetic metals Cr, Fe and Co too low in energy beside many of their compounds, so one that has been made can seem unstable, most of all where that element is among its competing phases. In our tests, the formation energies of CoSb, Co₂P, Zr₂Co, HfCo₂, FeGe, FeSi and Cr₃Si lay about 0.1 to 0.2 eV per atom above measured ones, but those of Pt's alloys with Cr or Fe (CrPt₃, FePt, FePt₃ and Fe₃Pt) lay about as far below."], "values": {"formation_energy_eV_per_atom": -0.264, "energy_above_hull_meV_per_atom": 9, "cohesive_energy_eV_per_atom": 3.71, "band_gap_eV": 0.0, "states_at_fermi_level_per_eV_per_atom": 0.92, "unenhanced_sommerfeld_coefficient_mJ_per_K2_per_mol_of_atoms": 2.16, "density_g_per_cm3": 4.25, "volume_Å3_per_atom": 20.03, "magnetic_order": "none", "dimensions_of_bonding": 3, "is_polar": true, "nearest_neighbours_Å": {"Sc–Co": 2.46, "Sc–Zn": 2.76}, "neighbours": {"Sc1": "6 Zn (3 at 3.03 and 3 at 3.18 Å) and 8 Sc (3 at 3.14, 2 at 3.18 and 3 at 3.32 Å)", "Sc2": "1 Co at 2.46 Å, 3 Zn at 2.86 Å and 9 Sc (3 at 3.25, 3 at 3.26 and 3 at 3.33 Å)", "Sc3": "1 Co at 2.63 Å, 4 Zn (2 at 2.76, 1 at 2.87 and 1 at 3.50 Å) and 7 Sc at 3.08 to 3.32 Å", "Sc4": "1 Co at 2.60 Å, 4 Zn (2 at 2.94 and 2 at 3.43 Å) and 8 Sc at 3.08 to 3.37 Å", "Co": "7 Sc (1 at 2.46, 3 at 2.60 and 3 at 2.63 Å)", "Zn": "11 Sc at 2.76 to 3.50 Å"}, "lowest_mixture_of_other_formulas": [{"formula": "Sc2Zn", "space_group": "Pnma", "share_of_atoms": 0.5, "formation_energy_eV_per_atom": -0.295, "structure_is_from": "OQMD"}, {"formula": "Sc2CoZn", "space_group": "P4/mmm", "share_of_atoms": 0.333, "formation_energy_eV_per_atom": -0.376, "structure_is_from": "Alexandria"}, {"formula": "Sc", "share_of_atoms": 0.167}], "energy_above_that_mixture_meV_per_atom": 9}, "structure": {"cell": {"a": 9.336, "c": 6.368}, "sites": [["Sc", "2a", 0, 0, 0], ["Sc", "2b", "1/3", "2/3", 0.091], ["Sc", "6c", 0.1736, 0.8264, 0.7776], ["Sc", "6c", 0.4659, 0.5341, 0.4734], ["Co", "2b", "1/3", "2/3", 0.7042], ["Zn", "6c", 0.1647, 0.8353, 0.2278]], "relaxed_in": "r²SCAN", "before_relaxation": {"source": "a guess, made by putting other elements into another crystal's structure, and relaxing or resizing it with learned potentials", "space_group": "P6_3mc", "cell": {"a": 9.408, "c": 6.318}, "sites": [["Sc", "2a", 0, 0, 0], ["Sc", "2b", "1/3", "2/3", 0.0951], ["Sc", "6c", 0.1729, 0.8271, 0.7762], ["Sc", "6c", 0.4669, 0.5331, 0.4757], ["Co", "2b", "1/3", "2/3", 0.6999], ["Zn", "6c", 0.1649, 0.8351, 0.2326]]}}, "notes_on_the_results": {"notes": ["The relaxed crystal is itself among the listed phases, one built by analogy with a form of Lu₈CoIn₃.", "Weak moments appear on a coarse mesh of k-points, but not on the finest."]}, "run_times": {"relaxation_and_ground_state": ["The learned potential PET-OMat, first guess at the structure, which DFT may not use (24 atoms): 10 s on 4 vCPUs (AMD EPYC).", "r²SCAN single point, 2 runs (24 atoms): 69 s (150 k-points, light settings) and 4.0 min (36 k-points, spin-polarised) on 4 vCPUs (Intel Xeon).", "r²SCAN single point, 19 runs: from 24 s (24 atoms, 216 k-points) to 7.8 min (48 atoms, 108 k-points, spin-polarised, light settings) on 16 vCPUs, summing to 38 min.", "r²SCAN relaxation (24 atoms, 96 k-points, spin-polarised, 5 steps): 94 s on 16 vCPUs (AMD EPYC).", "r²SCAN single point with band energies (24 atoms, 150 k-points, bands at 72 k-points): 29 s on 16 vCPUs (AMD EPYC).", "Together these used 11 vCPU-hours."]}}